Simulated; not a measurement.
{"formula": "Zn4SeS3", "space_group": "R3m", "property": "point defect", "of": {"defect": "Al on Zn's site", "site": ["Zn", "3a", 0, 0, 0]}, "method": {"name": "r²SCAN supercell at one k-point, searched from several starting structures in PBEsol, corrected for its size, and set against HSE06's band edges", "program": "VASP 6.6.1, with our DFT code for the band edges and the permittivity, and pydefect 0.10.1 for the correction", "known_error": "Twenty donors' levels were 0.15 eV from measured ones on average, but the seven deeper than 0.1 eV were 0.4 off and the worst 1.4; formation energies were 0.5 eV off for Schottky and Frenkel pairs, nearly all in halides, and a like calculation of neutral oxygen vacancies was 0.8 eV off."}, "notes": ["The remaining notes are on the crystal's structure and ground state.", "The gap in r²SCAN is typically 20 to 30% too narrow, by our tests."], "caution": "Some of these results are doubtful; see the notes after them.", "values": {"host_band_gap_eV": 2.72, "stable_charges": [1, 0], "transition_levels": [{"charges": "+1/0", "above_valence_band_eV": 2.69, "below_conduction_band_eV": 0.03, "kind": "shallow donor"}], "formation_energy_with_fermi_level_at_valence_band_top_eV": {"+1": -1.49, "0": 1.2, "-1": 4.48}, "formation_energy_with_fermi_level_in_mid_gap_eV": -0.13, "growth_for_these_energies": {"favours_the_defect": "most", "chemical_potentials_from_elements_at_0_K_eV": {"Al": -0.28, "Zn": 0.0}, "in_equilibrium_with": ["the phases into which the crystal would decompose, in its place", "elemental Zn", "solid ZnSe from the Materials Project", "solid ZnAl₂S₄ from the Materials Project"]}}, "structure": {"cell": {"a": 3.859, "c": 37.837}, "sites": [["Zn", "3a", 0, 0, 0], ["Zn", "3a", 0, 0, 0.2445], ["Zn", "3a", 0, 0, 0.4963], ["Zn", "3a", 0, 0, 0.748], ["Se", "3a", 0, 0, 0.3092], ["S", "3a", 0, 0, 0.0615], ["S", "3a", 0, 0, 0.558], ["S", "3a", 0, 0, 0.8097]], "relaxed_in": "r²SCAN", "starting_structure": "a calculated one from the Alexandria database"}, "ground_state": {"method": "r²SCAN", "program": "our DFT code", "energy_above_hull_meV_per_atom": 10, "magnetic_order": "none"}, "notes_on_the_results": {"notes": ["Charges from +1 to −1 were calculated, in a supercell of 56 atoms whose images lie 10.2 Å apart. There, at one mean-value k-point, away from Γ, VASP relaxed twelve defect structures with PBEsol, and then, with r²SCAN, the best at each charge that the defect held. A relaxation stops, often at its first step in the second functional, once it is predicted to gain under 4 meV more in the first or 8 meV in the second, and that gain is counted. One that runs out of steps may have up to 50 meV left. The size correction (after Kumagai and Oba) uses a static permittivity of 8.8. Of three sites it is on the one that is lowest at a charge of +1, by 0.04 and 0.05 eV in PBEsol. Its other charges were started only there, and on another site its levels may differ. Of the four sites that Zn has, only three were calculated.", "Aligned by the mean electrostatic potential, HSE06's valence-band top lies 0.37 eV below r²SCAN's, and its conduction-band bottom 0.21 eV above r²SCAN's, whose gap is 2.14 eV with the supercell's settings. Unless it is said below, a deep level stays put while those edges move, so its depth changes by that edge's shift.", "The level (+1/0) is shallow: no deeper state of its electron was found by a search that began in PBEsol, and a hydrogen-like model with a calculated band mass of 0.19 free-electron masses binds it by roughly 0.033 eV. No negative state was found to be stable in the gap (though the crossing (+1/−1) lies only 0.27 eV inside the conduction band).", "At a charge of +1, it has 1 S at 2.27 Å and 3 Se at 2.36 Å, where Zn had 1 S at 2.33 Å and 3 Se at 2.41 Å.", "At a charge of −1 it or the atoms near it can rearrange, but the best such structure that was found misses being stable by 0.57 eV where it comes nearest: it has 1 S at 2.35 Å, 1 Zn at 2.44 Å and 3 Se at 2.45 to 2.65 Å, where Zn had 1 S at 2.33 Å and 3 Se at 2.41 Å, and lies 0.5 Å off the site, and one Zn atom has moved 1.2 Å towards the defect's site.", "These energies put the crystal 10 meV per atom above its competing phases of other formulas, which is within the functional's error, so it is taken as level with them, which narrows the chemical potentials' range or fixes them.", "With the Fermi level less than 1.49 eV above the valence-band top its energy is below zero, so it would form until it had pushed the Fermi level back.", "Only the nearest neighbours are listed, so longer bonds may be left out. HSE06 often makes so wide a gap too narrow, by a few tenths of an eV or, in the widest, by over 2 eV, so levels may lie further from one edge or both than is given, and one just inside the true gap may be missed. The edges' error also passes into the formation energies of charged states, and of those with a shallow or localised carrier."]}, "run_times": {"this_property": ["Our DFT code, r²SCAN single point (8 atoms, 100 k-points): 6 s on 4 vCPUs (AMD EPYC).", "Our DFT code, HSE06 single point (8 atoms, 100 k-points): 10 min on 16 vCPUs (AMD EPYC).", "Our DFT code, r²SCAN single point with band energies (8 atoms, 128 k-points, bands at 4 k-points): 7 s on 4 vCPUs (Intel Xeon 6975P-C).", "Our DFT code, r²SCAN DFPT Γ-point phonons, permittivity and Born charges with their ground state (8 atoms, 98 k-points, 392-point k-mesh for the density and further k-points of its own for the field's response): 34 s on 16 vCPUs (AMD EPYC).", "pydefect, finite-size charge corrections, 12 runs: 2 to 3 s each on 4 vCPUs, summing to 34 s.", "Its runs, timed or not, include those on the perfect crystal, and any on an element, but not those behind its hull of competing phases."]}}